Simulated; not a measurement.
{"material": "Fm-3m Co(111) on Im-3m Mo(111)", "family": "joints between two conductors", "design": {"substrate": "Mo", "film": "Co Fm-3m", "fit": 1}, "method": "One abrupt interface between two stoichiometric slabs in vacuum, at 0 K, with the film strained to the substrate. Indices are on the axes of each space group's standard setting. Each crystal was relaxed beforehand in r²SCAN+rVV10 in VASP. The learned potential PET-MAD ranked its faces and endings, and with D3 chose the arrangement, and but for magnetic metals and some other magnets set the film's thinning and inner displacements and each slab's far face, which DFT holds as they are. r²SCAN+rVV10 in our DFT code (PAW, 480 eV, dipole correction) relaxed up to 6 Å on each side of the interface, and the same atoms of each slab alone, for up to three pairs of endings. The values are those of the pair with the highest work of separation less the cost of its two cuts, which is the potential's less what the bare slabs gain in DFT.", "check_against_measurements": {"summary": "The works were compared with published values for 30 pairs. The 6 pairs of solid elements, whose values rest on estimated surface energies, were 0.27 J/m² off (root mean square), but the 24 of a metal on a carbide, nitride or boride, mostly measured as liquid drops and then raised by 28% (the median by which the solid metals' calculated surface energies exceed their liquids' measured surface tensions), were 1.3 J/m² too high on average, and their differences hardly beat predicting none (1.15 against 1.26 J/m²). The work functions of 41 faces, nearly all of elements, were 0.31 eV off, and 0.11 eV too low on average. Works between other compounds, and the distance, are unchecked. About a fifth of the library was added after this comparison: most of its magnets, ordered alloys and semimetals, every crystal of over 24 atoms, and those with Pr, Nd or a noble gas.", "properties": {"work of separation": {"bar": "missed, with an error in a change of 1.18 J/m², against a bar of 0.45 and 1.44 for predicting no change", "least_change_taken_as_resolved": "1.45 J/m²"}, "contact potential": {"bar": "missed, with an error in a change of 0.41 eV, against a bar of 0.30 and 0.82 for predicting no change", "least_change_taken_as_resolved": "0.45 eV"}}}, "warnings": ["Nothing tests how far the two crystals would react in time, or whether this interface could be grown. Other faces, endings or oxygen contents can give very different values."], "substrate": {"formula": "Mo", "space_group": "Im-3m", "lattice_lengths_A": [3.149, 3.149, 3.149], "face": "(111)", "cells_in_the_ending": 1, "outer_planes_before_relaxing": "Mo, Mo at 0.9 Å, Mo at 1.8 Å, Mo at 2.7 Å", "bare_work_function_eV": 3.99}, "film": {"formula": "Co", "space_group": "Fm-3m", "lattice_lengths_A": [3.502, 3.502, 3.502], "face": "(111)", "cells_in_the_ending": 1, "outer_planes_before_relaxing": "Co, Co at 2.0 Å", "note": "The lattice lengths are the unstrained crystal's, and the bare levels the strained film's.", "bare_work_function_eV": 4.98}, "fit": "3 cells of Co(111) on 1 of Mo(111), with [11-2] along [10-1], in 17.2 Å² and 31 atoms; the film is strained by +3.8% and +3.8% in the plane and −4.2% along its normal", "values": {"work_of_separation_J_per_m2": 4.14, "shortest_distance_across_A": 2.42, "contact_potential_eV": 0.99}, "standard_errors": {}, "definitions": {"work_of_separation_J_per_m2": "The energy to part the interface into two relaxed slabs, with the film still strained.", "shortest_distance_across_A": "The shortest distance between an atom of the substrate and one of the film.", "contact_potential_eV": "The film's work function less the substrate's, on the bare faces that join."}, "search": ["the learned potential PET-MAD, with D3's dispersion, relaxed 32 placings, and has a work of separation of 4.98 J/m² for this one", "the potential has no spin, and was given Ni in place of Co", "in the search, ferromagnetic Co kept its bulk's structure throughout"], "other_endings": [], "bonding": "shortest distance across 2.42 Å (Co–Mo, the film's atom first); contacts within 1.17 times their covalent radii and 0.7 Å of both atoms' shortest: Co–Mo 34.9 per nm² at 2.42–2.89 Å", "structure": {"cell_A": [[4.453, 0.0, 0.0], [-2.227, 3.856, 0.0], [0.0, 0.0, 35.84]], "symbols": "Mo Mo Mo Mo Mo Mo Mo Mo Mo Mo Mo Mo Mo Co Co Co Co Co Co Co Co Co Co Co Co Co Co Co Co Co Co", "substrate_atoms": 13, "positions_from_the_learned_potential_A": [[-2.22, 3.85, 6.99], [2.23, 1.28, 7.71], [0.0, 2.57, 8.44], [-2.22, 3.85, 9.43], [2.23, 1.28, 10.33], [0.0, 2.57, 11.22], [0.0, 0.0, 12.17], [2.23, 1.29, 13.1], [-0.0, 2.57, 13.99], [4.45, 0.0, 14.85], [2.23, 1.29, 15.82], [0.0, 2.58, 16.74], [0.0, 0.01, 17.31], [-0.74, 1.3, 28.85], [0.0, 0.01, 26.91], [0.74, 1.3, 24.97], [-0.74, 1.3, 23.04], [0.0, 0.01, 21.1], [0.74, 1.3, 19.16], [1.49, 2.58, 28.85], [2.23, 1.3, 26.91], [-1.48, 2.58, 24.97], [1.49, 2.58, 23.04], [2.23, 1.3, 21.1], [-1.48, 2.58, 19.16], [1.49, 0.01, 28.85], [0.0, 2.58, 26.91], [2.97, 0.01, 24.97], [1.49, 0.01, 23.04], [0.0, 2.58, 21.1], [2.97, 0.01, 19.16]], "relaxed_positions_A": [[-2.22, 3.85, 6.99], [2.23, 1.28, 7.71], [0.0, 2.57, 8.44], [-2.22, 3.85, 9.43], [2.23, 1.28, 10.33], [0.0, 2.57, 11.22], [0.0, 0.0, 12.17], [2.24, 1.28, 13.06], [0.01, 2.57, 13.96], [4.46, -0.01, 14.82], [2.25, 1.27, 15.81], [0.01, 2.56, 16.67], [0.02, -0.02, 17.34], [-0.73, 1.31, 28.96], [0.01, 0.02, 27.02], [0.75, 1.31, 25.08], [-0.73, 1.29, 23.1], [0.01, 0.02, 21.04], [0.82, 1.4, 19.16], [1.49, 2.59, 28.96], [2.24, 1.31, 27.02], [-1.47, 2.59, 25.08], [1.49, 2.6, 23.1], [2.23, 1.3, 21.17], [-1.42, 2.47, 19.19], [1.49, 0.02, 28.96], [0.01, 2.59, 27.02], [2.98, 0.02, 25.08], [1.48, 0.01, 23.1], [0.01, 2.58, 21.14], [2.86, 0.02, 19.17]], "largest_force_eV_per_A": 0.031}, "run_times": ["structure search with the learned potential PET-MAD and D3 (31 atoms): 60 s on 16 vCPUs (AMD EPYC).", "r²SCAN+rVV10 relaxation of a slab in our DFT code, 3 runs (13 to 31 atoms): 16 to 210 s each on 16 vCPUs (AMD EPYC).", "r²SCAN+rVV10 single point of a slab in our DFT code, 3 runs (13 to 31 atoms): 17 to 124 s each on 16 vCPUs (AMD EPYC)."]}